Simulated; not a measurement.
{"property": "core-level binding energies and their shifts (XPS)", "surface": "amorphous Al₂O₃ with 7.2 OH per nm²", "species": "SiH3(NiPr2) ((diisopropylamino)silane), adsorbed whole. No atom of it is within bonding distance of the surface. It accepts 1 hydrogen bond.", "structure_from": "r²SCAN+rVV10 in our DFT code relaxed it, after a search with a learned potential. It's the lowest structure found in which the adsorbate stays whole, and its reactions, which may lead lower, weren't searched for. In that functional it lies at -0.96 eV from the clean slab and the free adsorbate.", "series": ["Core levels after adsorption of the monoaminosilanes on amorphous Al₂O₃ with 7.2 OH per nm², changing the amino group", "Core levels after adsorption of SiH3(NiPr2) on hydroxylated amorphous oxides, changing the oxide"], "slab": "The slab was cut from a glass that the learned potential PET-MAD-S 1.6 quenched from the melt, and that r²SCAN+rVV10 relaxed to zero stress. Its lower part is held, and carries three split water molecules. That potential placed the water, and annealed the slab, and r²SCAN+rVV10 then chose among several forms. Here its cell has 36 Al, 61 O, 31 H, Si, 6 C and N in all, on 1.11 nm², which makes 0.90 of the added species per nm². This is one patch of 1.1 nm² of one glass, whose sites differ from each other and from other patches'. The clean face is metastable, as a rearranged form of a slab of 111 atoms lies about 1.0 eV lower in r²SCAN+rVV10.", "definition": "A binding energy is the energy that takes one electron out of that atom's core shell, with the other electrons relaxed and the nuclei held, as in the main line of an X-ray photoelectron spectrum (XPS). It counts from the clean face's vacuum level, with the substrate's own lines held where they are on the clean face, as spectra are aligned in practice. A measured spectrum counts from the sample's Fermi level, and so lies several eV lower, so it's the distances between the lines here, the substrate's included, that compare with one. A shift is this line less the other, so that a positive one is a higher binding energy. Its initial-state part is the change in the depth of the shell's Kohn–Sham level without a hole, and its final-state part is the rest, which is negative where the hole is better screened. Satellites, multiplets and vibrations are left out.", "method": "Plane-wave PAW DFT in VASP 6.6.1, in r²SCAN, HSE06 and PBEsol, all on that one structure, with a cutoff of 450 eV, real-space projectors, Gaussian smearing of 0.05 eV, the Γ point, and the Coulomb kernel cut off across the vacuum. The PAW files are Al_GW, O, H, Si_GW, C and N_GW. Each energy is the difference of two self-consistent total energies, with and without the hole (ΔSCF). The hole is spherical and has no spin, and the rest of the core is frozen. The runs have no spin. The electron leaves the slab. Our own classical correction turns the thin slab, with a hole in every cell, into a thick solid with one hole. It treats the hole as a charge in a layered dielectric (after Komsa and Pasquarello, Phys. Rev. Lett. 110, 095505, 2013), whose permittivity is the slab's own answer to a field in r²SCAN. With a hole the bands' fillings are held, with few or no empty bands, so VASP's warnings of too few bands and of their order are expected. The energy is minimised until a step gains under 3 meV, or for at most 16 steps (twice, if those still gain over 30), in PBEsol from the ground state's orbitals, and then in each other functional from the last one's. That aims at the state which grows out of the ground state, though where the hole pulls an empty level down, electrons can drift into it. Charges are Bader's, from critic2, and count the hole's own. They're only a rough guide to a shift, since a hole makes its atom's basin swell, and the border between two atoms of one element moves easily. So a species' gain of Bader electrons overstates what the hole draws from the slab, most of all where its atom is bonded to the surface. A bond here is a distance within about 0.4 Å of the sum of two covalent radii.", "scale": "The calculation gives only differences, so each functional is made to match one measured line of each element, which no shift depends on: Si 2p3/2 at 107.1 eV in SiH4 gas (our estimate from the 107.3 eV that Ozaki et al., 2016 give for Si 2p, which we take for the doublet's centre); N 1s at 405.52 eV in NH3 gas (as given by Jana and Herbert, 2023); C 1s at 290.84 eV in CH4 gas (as given by Wang and Chong, 2025); Al 2p3/2 at 72.7 eV from the Fermi level in aluminium (as given by Preobrajenski et al., 2021), with HSE06 made to match r²SCAN on AlCl3 gas instead; O 1s at 539.9 eV in H2O gas (as given by Ozaki et al., 2016). ", "known_errors": "Our lab check was on OH, water and small molecules on oxides, half of them on TiO₂. r²SCAN missed 14 measured shifts between two lines of one element in one sample by 0.30 eV on average, or 11% of their mean size (HSE06 by 0.31 eV and PBEsol by 0.29 eV), and by 1.1 at most, and had the right sign in 14 of the 14 of 0.2 eV or more. It missed 4 distances between lines of unlike elements by 0.34 eV on average, or 0.16% (HSE06 by 0.26 eV and PBEsol by 0.53 eV), and by 0.5 at most. That met our own marks. It had no case like this one, with such a species on this sort of substrate, so these values' errors may be larger. The scale of Al is set in a metallic crystal, and carries over to other materials less well. On such scales r²SCAN's binding energies of gases were off from measurements by -0.1 to +0.1 eV for Sn, -1.2 to -0.3 eV for Ti, -1.1 to -0.3 eV for Cr, +0.3 to +0.4 eV for Fe and +0.2 to +0.9 eV for Co (at most 0.3%), and no other element was tested. A distance between such a line and another element's has that error too, and shifts between like compounds should be surer. On the molecules by which we chose the PAW files, r²SCAN's shifts differed on average from those of all-electron PySCF, whose whole core relaxes, by 0.18 eV for Si (7%; 6 molecules; 0.11 eV in the final-state part alone), 0.04 eV for N (1%; 8 molecules; 0.02 eV in the final-state part alone), 0.05 eV for C (1%; 10 molecules; 0.03 eV in the final-state part alone), 0.15 eV for Al (6%; 6 molecules; 0.09 eV in the final-state part alone) and 0.03 eV for O (2%; 8 molecules; 0.05 eV in the final-state part alone). In tests on a few insulators and semiconductors, a line moved by 0.03 eV on average and 0.16 at most with the holes twice as far apart, at the same coverage (21 holes, in PBEsol); by 0.03 eV on average and 0.10 at most with a thicker slab (9 holes, in PBEsol); by 0.01 eV on average and 0.08 at most with a finer k-mesh (15 holes, in PBEsol); by 0.03 eV on average and 0.13 at most with a cutoff of 600 eV and exact projectors (9 holes, in r²SCAN). Between our thin slabs of one compound, the distance of the substrate's own lines from each other varies by up to about 0.4 eV (0.7 in SrTiO₃). No shift of a surface species from a free molecule was checked against measurements, and such a one also has the error of the face's vacuum level. The lines are for this coverage, and include the field of the species in the other cells. In three PBEsol tests outside metals, a quarter of the coverage moved a line by 0.14 to 0.37 eV, or 14 to 27% of the species' change to the vacuum level. A line also depends on its structure: bonds 0.02 Å shorter moved one molecule's Hf 4f by 0.22 eV.", "substrate": {"about": "Its own lines are of a hole on one atom near the clean slab's middle, which is only 5 Å under its outermost atoms, moved by their initial-state shifts to the mean of that element's atoms there.", "binding_energy_eV": {"Al 2p3/2": {"r²SCAN": 79.2, "HSE06": 79.16, "PBEsol": 78.93}, "O 1s": {"r²SCAN": 536.03, "HSE06": 535.99, "PBEsol": 536.04}}, "standard_deviation_of_those_atoms'_levels_in_r²SCAN_eV": {"Al": 0.38, "O": 0.44}, "electronic_permittivity_in_the_slab's_middle_in_r²SCAN": 2.8, "change_of_the_vacuum_level_from_the_clean_face's_in_r²SCAN_eV": -0.42}, "lines": [{"line": "Si 2p3/2", "atom": "Si1", "which_is": "Si in SiH3(NiPr2) (which has no bond to the surface), bonded to 3 H and N", "atoms_like_it_with_itself": 1, "bond_lengths_ang": {"H": [1.48, 1.48, 1.49], "N": [1.75]}, "height_over_the_clean_face's_outermost_heavy_atom_ang": 0.8, "binding_energy_eV": {"r²SCAN": 106.16, "HSE06": 106.2, "PBEsol": 106.07}, "shifts": [{"from": "free SiH3(NiPr2)'s Si bonded to 3 H and N", "eV": {"r²SCAN": -0.25, "HSE06": -0.24, "PBEsol": -0.32}, "initial-state_part_in_r²SCAN_eV": 0.61, "final-state_part_in_r²SCAN_eV": -0.86}], "in_r²SCAN": {"bader_charge_without_and_with_the_hole_e": [2.71, 2.05], "species'_gain_of_bader_electrons_with_the_hole": 0.08, "correction_for_the_hole's_images_already_included_eV": 3.15}}, {"line": "N 1s", "atom": "N2", "which_is": "N in SiH3(NiPr2) (which has no bond to the surface), bonded to 2 C and Si", "atoms_like_it_with_itself": 1, "bond_lengths_ang": {"C": [1.49, 1.5], "Si": [1.75]}, "hydrogen_bonds": ["accepted from O, 1.76 Å from the H"], "height_over_the_clean_face's_outermost_heavy_atom_ang": 1.1, "binding_energy_eV": {"r²SCAN": 403.65, "HSE06": 403.7, "PBEsol": 403.78}, "shifts": [{"from": "free SiH3(NiPr2)'s N bonded to 2 C and Si", "eV": {"r²SCAN": 0.02, "HSE06": 0.04, "PBEsol": -0.03}, "initial-state_part_in_r²SCAN_eV": 0.92, "final-state_part_in_r²SCAN_eV": -0.9}], "in_r²SCAN": {"bader_charge_without_and_with_the_hole_e": [-1.51, -1.33], "species'_gain_of_bader_electrons_with_the_hole": 0.11, "correction_for_the_hole's_images_already_included_eV": 3.2}}, {"line": "C 1s", "atom": "C3", "which_is": "C in SiH3(NiPr2) (which has no bond to the surface), bonded to H, N and 2 C", "atoms_like_it_with_itself": 2, "bond_lengths_ang": {"H": [1.09], "N": [1.5], "C": [1.52, 1.53]}, "height_over_the_clean_face's_outermost_heavy_atom_ang": 0.6, "binding_energy_eV": {"r²SCAN": 290.91, "HSE06": 290.97, "PBEsol": 290.9}, "shifts": [{"from": "free SiH3(NiPr2)'s C bonded to H, N and 2 C", "eV": {"r²SCAN": -0.45, "HSE06": -0.43, "PBEsol": -0.53}, "initial-state_part_in_r²SCAN_eV": 0.41, "final-state_part_in_r²SCAN_eV": -0.86}], "in_r²SCAN": {"bader_charge_without_and_with_the_hole_e": [0.34, -0.73], "species'_gain_of_bader_electrons_with_the_hole": 0.07, "range_of_the_like_atoms'_initial-state_shifts_from_this_one_eV": [0.0, 0.05], "correction_for_the_hole's_images_already_included_eV": 3.14}}, {"line": "C 1s", "atom": "C4", "which_is": "C in SiH3(NiPr2) (which has no bond to the surface), bonded to 3 H and C", "atoms_like_it_with_itself": 4, "bond_lengths_ang": {"H": [1.09, 1.09, 1.09], "C": [1.53]}, "height_over_the_clean_face's_outermost_heavy_atom_ang": 3.6, "binding_energy_eV": {"r²SCAN": 290.09, "HSE06": 290.11, "PBEsol": 290.05}, "shifts": [{"from": "free SiH3(NiPr2)'s C bonded to 3 H and C", "eV": {"r²SCAN": -0.22, "HSE06": -0.2, "PBEsol": -0.29}, "initial-state_part_in_r²SCAN_eV": 0.45, "final-state_part_in_r²SCAN_eV": -0.67}], "in_r²SCAN": {"bader_charge_without_and_with_the_hole_e": [-0.02, -1.1], "species'_gain_of_bader_electrons_with_the_hole": 0.07, "range_of_the_like_atoms'_initial-state_shifts_from_this_one_eV": [-0.06, 0.13], "correction_for_the_hole's_images_already_included_eV": 3.45}}], "agreement_of_the_functionals": {"shifts_whose_sign_they_agree_on": 3, "shifts_whose_sign_they_disagree_on": 0, "other_shifts_within_0.1_eV_of_zero_in_one_or_more": 1, "their_mean_span": "0.08 eV, or 34% of the shifts' mean size"}, "structure": {"about": "In Å, with z along the outward normal. The atoms with lines are numbered, and the rest of the species and the slab's nearest atoms follow.", "cell_ang": [[10.363, 0.0, 0.0], [-0.074, 10.699, 0.0], [0.0, 0.0, 26.0]], "atoms": ["Si1 0.00 0.00 0.00", "N2 1.08 1.36 0.24", "C3 0.56 2.69 -0.21", "C4 1.32 1.79 2.73", "H -0.96 0.41 -1.05", "H -0.75 -0.41 1.22", "H 0.78 -1.17 -0.49", "C 1.61 3.79 -0.08", "C -0.76 3.11 0.43", "C 1.98 1.34 1.43", "C 2.58 -0.05 1.61", "H 1.80 4.05 0.96", "H 2.55 3.51 -0.55", "H 1.22 4.69 -0.57", "H 0.36 2.56 -1.28", "H -0.65 3.36 1.48", "H -1.52 2.34 0.33", "H -1.14 4.00 -0.09", "H 2.81 2.02 1.20", "H 2.02 1.69 3.56", "H 0.44 1.18 2.94", "H 1.01 2.84 2.69", "H 3.05 -0.41 0.69", "H 3.34 -0.02 2.39", "H 1.83 -0.78 1.92", "H 2.24 0.98 -1.03", "H -0.69 -1.44 -2.27", "H 4.46 -1.85 -0.62", "O 1.37 3.90 -3.24", "O 3.97 3.32 -2.79", "O 2.91 0.76 -1.74", "O 3.87 -2.08 -1.34", "O 0.40 1.10 -3.64", "Al 2.96 4.81 -3.04", "O -0.71 -1.54 -3.24", "H 6.00 2.44 -0.65", "O -1.62 -2.87 -1.43", "Al 4.44 1.70 -2.23", "O 2.02 -1.52 -3.35", "O -2.02 2.94 -3.31", "Al 3.41 -0.82 -2.45", "H -1.59 -3.61 -0.83", "Al 1.34 2.52 -4.37", "O 1.81 6.34 -3.32", "O 5.40 1.72 -0.81", "O 4.18 5.93 -2.19", "Al 0.45 5.34 -3.81", "Al -1.18 1.78 -4.30", "H 3.89 6.77 -1.79"]}, "run_times": ["the ground state of a slab in VASP, in PBEsol and then r²SCAN and then HSE06, with its answer to a field (136 atoms): 697 s on 16 vCPUs (Intel Xeon).", "a core hole of a slab in VASP, in PBEsol and then r²SCAN and then HSE06, 4 runs (136 atoms): 506 to 829 s each on 16 vCPUs (AMD EPYC)."]}